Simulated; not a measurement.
{"formula": "TiPdSn", "space_group": "F-43m", "property": "orbital make-up of the electronic states", "method": {"name": "r²SCAN, with Löwdin's projections of the states", "program": "our DFT code", "known_error": "In our tests on 61 crystals, our DFT code and VASP agreed within 0.05 eV on a centre and 1 point on a share nine times in ten, but another choice of orbitals often changes a share by 10 to 60% of itself, and typically moves a centre by 0.1 eV, or by 0.3 for an early metal's d and 0.7 for a metal's p."}, "notes": ["Our DFT code projects the states on free atoms' orbitals, made orthogonal by Löwdin's method, and our own script averages over energy, so counts and shares are approximate.", "A shell's centre is the mean energy of the middle 80% of its filled states, over all its element's atoms, and its marks are the means around their 10% and 90% points. Its count includes its share of the bonds, so a formally empty shell has one too.", "Energies are from the valence-band top, and states are counted down to −12 eV, or −17 for Ti 3d, Sn 5s and Sn 5p. A shell may have gaps between its marks, so its centre is a mean and needn't be a level. Weight in a distant band can pull a mark far out, and the centre too.", "The shares of the highest filled and the lowest empty state are means over any states that are degenerate with them. Those within 0.3 eV can differ, since a flatter band nearby can outweigh that state.", "The rest of the states lies in shells that aren't named, such as most elements' outer s, or in no orbital, as between the atoms. Most metals' empty p shells aren't projected on, so their neighbours' counts and shares take in part of that weight.", "These states are calculated without spin–orbit coupling, which would split Sn 5p.", "The remaining notes are on the crystal's structure and ground state.", "In an intermetallic compound, boride, carbide or silicide of a transition metal, the gap in r²SCAN can be too wide as well as too narrow."], "values": {"filled_shells": {"Ti 3d": {"electrons_per_atom": 2.8, "centre_eV": -1.57, "lower_mark_eV": -4.6, "upper_mark_eV": -0.3}, "Pd 4d": {"electrons_per_atom": 9.2, "centre_eV": -4.01, "lower_mark_eV": -4.9, "upper_mark_eV": -2.9}, "Sn 5s": {"electrons_per_atom": 1.4, "centre_eV": -7.58, "lower_mark_eV": -8.8, "upper_mark_eV": -2.8}, "Sn 5p": {"electrons_per_atom": 3.1, "centre_eV": -2.55, "lower_mark_eV": -5.0, "upper_mark_eV": -0.7}}, "shares_within_0.3_eV_of_the_valence_band_top_percent": {"Ti 3d": 81, "Sn 5p": 11, "Pd 4d": 2, "the rest": 5}, "shares_within_0.3_eV_of_the_conduction_band_bottom_percent": {"Ti 3d": 68, "Pd 4d": 15, "Sn 5p": 14, "the rest": 3}, "shares_of_the_highest_filled_state_percent": {"Ti 3d": 91, "Sn 5p": 3, "Pd 4d": 1, "the rest": 6}, "shares_of_the_lowest_empty_state_percent": {"Ti 3d": 64, "Pd 4d": 17, "Sn 5p": 16, "the rest": 2}}, "structure": {"cell": {"a": 6.17}, "sites": [["Ti", "4a", 0, 0, 0], ["Pd", "4c", 0.25, 0.25, 0.25], ["Sn", "4b", 0.5, 0.5, 0.5]], "relaxed_in": "r²SCAN", "starting_structure": "a calculated one from the Materials Project"}, "ground_state": {"method": "r²SCAN", "program": "our DFT code", "energy_above_hull_meV_per_atom": 0, "magnetic_order": "none"}, "run_times": {"this_property": ["Our DFT code, r²SCAN single point with density of states (3 atoms, 8×8×8 k-mesh, 16×16×16 k-mesh for the density of states): 9 s on 4 vCPUs (AMD EPYC)."]}}